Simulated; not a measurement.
{"material": "AlN with P on 4.17% of the anion sites, stress-free", "series": ["AlN with n P on anion sites, in a cell of 48 formula units, stress-free: the number n changes", "Wurtzites with 2 P on anion sites, in a cell of 48 formula units, stress-free: the host changes"], "method": "Plane-wave PAW DFT in our DFT code, with static nuclei, in a neutral periodic cell of 48 formula units, Al48P2N46. Structures were searched with the learned potential PET-MAD, which also proposed the steps, and relaxed on r²SCAN+rVV10's forces at the k-point (¼, ¼, ¼). Values in r²SCAN, PBEsol and LDA are each relaxed again in that functional, on its own lattice, and HSE06's are single points on the r²SCAN+rVV10 structures. Energies, gaps and charges are taken on four k-points that include Γ, after a search for lower electronic states, which also tries spin in the main method, and in the others if the gap is narrow. A gap is between the last filled and the first empty level there, a defect's included. The smooth cutoff is centred at 570 eV, or 510 eV in HSE06. The cell's size and c/a are free, and it keeps its hexagonal or cubic shape. Coordinations are Hoppe's effective ones, with their weighted bond lengths. PET-MAD tried each compensating vacancy or guest anion on each site in turn, separately in each stress-free phase. The layered structure is the wurtzite's own cell, relaxed with each column's mean buckling held at zero, so it needn't be a minimum. Two cells' levels are lined up by the mean electrostatic potential at their N atoms. There is no vibrational, surface or interface energy.", "known_errors": ["The checks against measurements give mean differences, for r²SCAN+rVV10 unless another method is named. Our marks were set beforehand. A value's is in brackets, and changes between compositions or stresses have to be within 50% of their size, with 80% going the right way.", "The lattice constant a, against AlScN and GaScN films: 0.8% off on 13 values (mark 1%); the changes are 31% off; 9 of 9 go the right way. This met our marks.", "The ratio c/a, against AlScN, AlBN, GaScN and ZnMgO films: 0.9% off on 20 values (mark 1.5%); the changes are 33% off; 12 of 12 go the right way. This met our marks.", "The HSE06 gap, against AlScN, AlBN, AlYN and ZnMgO films: 12% off on 13 values (mark 10%); the changes are 39% off; 7 of 8 go the right way. This missed our marks.", "The dopant's share past which rock salt is lower than wurtzite, against where it first appears in films: 33% off on 4 values (mark 25%). This missed our marks. It's 49% against 35 to 40% in AlScN, 37% against 58% in ZnMgO, and 19% against 30% in AlCrN.", "Other dopants weren't checked, nor the effects of vacancies or strain.", "VASP's r²SCAN+rVV10 differs by 1% on 7 energies (of 339 meV per formula unit on average).", "In undoped crystals, on 33 energies (of 350 meV per formula unit on average), the differences from the RPA are 3% for r²SCAN+rVV10, 5% for r²SCAN, 9% for PBEsol, 6% for LDA and 4% for HSE06.", "A doped cell's stress-free phases are searched twice, the second time harder. So a lower form may remain.", "Another quasi-random arrangement of the dopants changed 36 energies between phases by 5% on average, and 27 meV per formula unit at most."], "energy_over_the_wurtzite_phase_meV_per_formula_unit": {"layered hexagonal (held flat)": {"r²SCAN+rVV10": 291.7, "r²SCAN": 300.7, "PBEsol": 254.8, "LDA": 255.2, "HSE06": 291.1, "methods_agree_on_the_sign": "yes"}, "rock salt": {"r²SCAN+rVV10": 398.9, "r²SCAN": 439.0, "PBEsol": 297.7, "LDA": 288.4, "HSE06": 389.2, "methods_agree_on_the_sign": "yes"}, "zinc blende": {"r²SCAN+rVV10": 53.0, "r²SCAN": 53.3, "PBEsol": 50.3, "LDA": 50.5, "HSE06": 56.9, "methods_agree_on_the_sign": "yes"}}, "lowest_of_these": {"r²SCAN+rVV10": "wurtzite", "r²SCAN": "wurtzite", "PBEsol": "wurtzite", "LDA": "wurtzite", "HSE06": "wurtzite"}, "changes": {"from": "AlN, stress-free", "the layered hexagonal (held flat) phase's energy over the wurtzite phase's, in meV per formula unit": {"r²SCAN+rVV10": 74.3, "r²SCAN": 73.3, "PBEsol": 70.1, "LDA": 74.0, "HSE06": 75.2, "methods_agree_on_the_sign": "yes"}, "the rock salt phase's energy over the wurtzite phase's, in meV per formula unit": {"r²SCAN+rVV10": 98.0, "r²SCAN": 96.8, "PBEsol": 89.0, "LDA": 94.4, "HSE06": 98.8, "methods_agree_on_the_sign": "yes"}, "the zinc blende phase's energy over the wurtzite phase's, in meV per formula unit": {"r²SCAN+rVV10": 5.1, "r²SCAN": 5.0, "PBEsol": 5.8, "LDA": 5.4, "HSE06": 4.6, "methods_agree_on_the_sign": "yes"}, "the wurtzite phase's gap, in eV": {"r²SCAN+rVV10": -0.8, "r²SCAN": -0.8, "PBEsol": -0.76, "LDA": -0.84, "HSE06": -0.92, "methods_agree_on_the_sign": "yes"}, "the wurtzite phase's last filled and first empty levels, in eV": {"HSE06": [0.81, -0.1]}}, "phases": {"wurtzite": {"search": "PET-MAD relaxed 171 starts, of which 171 kept this phase, and r²SCAN+rVV10 refined 10.", "r²SCAN+rVV10": {"a_A": 3.136, "c_A": 5.018, "c_over_a": 1.6, "mean_u": 0.3822, "least_and_most_buckling_of_a_column_A": [0.19, 0.65], "volume_per_cation_site_A3": 21.36, "by_element": {"Al": {"coordination": 3.9, "bond_A": 1.899, "bader_charge_e": 2.49}, "N": {"coordination": 4.0, "bond_A": 1.896, "bader_charge_e": -2.5}, "P": {"coordination": 4.2, "bond_A": 2.249, "bader_charge_e": -2.38}}}, "r²SCAN": {"a_A": 3.139, "c_A": 5.025}, "PBEsol": {"a_A": 3.144, "c_A": 5.028}, "LDA": {"a_A": 3.119, "c_A": 4.989}, "gap_eV": {"r²SCAN+rVV10": 4.09, "r²SCAN": 4.1, "PBEsol": 3.35, "LDA": 3.58, "HSE06": 4.71}, "lowest_sites_found": [{"what": "P", "bonded_sites": ["Al", "Al", "Al", "Al"]}, {"what": "P", "bonded_sites": ["Al", "Al", "Al", "Al"]}]}, "layered hexagonal (held flat)": {"r²SCAN+rVV10": {"a_A": 3.312, "c_A": 4.237, "c_over_a": 1.279, "mean_u": 0.5, "least_and_most_buckling_of_a_column_A": [0.0, 0.0], "volume_per_cation_site_A3": 20.13, "by_element": {"Al": {"coordination": 4.5, "bond_A": 1.955, "bader_charge_e": 2.52}, "N": {"coordination": 4.5, "bond_A": 1.949, "bader_charge_e": -2.52}, "P": {"coordination": 4.9, "bond_A": 2.176, "bader_charge_e": -2.48}}}, "r²SCAN": {"a_A": 3.315, "c_A": 4.244}, "PBEsol": {"a_A": 3.324, "c_A": 4.244}, "LDA": {"a_A": 3.299, "c_A": 4.201}, "gap_eV": {"r²SCAN+rVV10": 3.44, "r²SCAN": 3.45, "PBEsol": 2.81, "LDA": 2.88, "HSE06": 4.09}, "last_filled_and_first_empty_levels'_shifts_from_the_wurtzite_phase_eV": {"HSE06": [0.57, -0.04]}}, "rock salt": {"search": "PET-MAD relaxed 171 starts, of which 171 kept this phase, and r²SCAN+rVV10 refined 5.", "r²SCAN+rVV10": {"a_A": 4.088, "volume_per_cation_site_A3": 17.08, "by_element": {"Al": {"coordination": 5.8, "bond_A": 2.034, "bader_charge_e": 2.54}, "N": {"coordination": 5.9, "bond_A": 2.029, "bader_charge_e": -2.54}, "P": {"coordination": 6.0, "bond_A": 2.226, "bader_charge_e": -2.5}}}, "r²SCAN": {"a_A": 4.093}, "PBEsol": {"a_A": 4.098}, "LDA": {"a_A": 4.064}, "gap_eV": {"r²SCAN+rVV10": 3.22, "r²SCAN": 3.21, "PBEsol": 2.56, "LDA": 2.61, "HSE06": 3.74}, "last_filled_and_first_empty_levels'_shifts_from_the_wurtzite_phase_eV": {"HSE06": [1.15, 0.18]}, "lowest_sites_found": [{"what": "P", "bonded_sites": ["Al", "Al", "Al", "Al", "Al", "Al"]}, {"what": "P", "bonded_sites": ["Al", "Al", "Al", "Al", "Al", "Al"]}]}, "zinc blende": {"search": "PET-MAD relaxed 171 starts, of which 171 kept this phase, and r²SCAN+rVV10 refined 8.", "r²SCAN+rVV10": {"a_A": 4.41, "volume_per_cation_site_A3": 21.44, "by_element": {"Al": {"coordination": 3.9, "bond_A": 1.903, "bader_charge_e": 2.48}, "N": {"coordination": 4.0, "bond_A": 1.899, "bader_charge_e": -2.49}, "P": {"coordination": 4.0, "bond_A": 2.197, "bader_charge_e": -2.35}}}, "r²SCAN": {"a_A": 4.415}, "PBEsol": {"a_A": 4.42}, "LDA": {"a_A": 4.386}, "gap_eV": {"r²SCAN+rVV10": 2.72, "r²SCAN": 2.76, "PBEsol": 2.07, "LDA": 2.09, "HSE06": 3.26}, "last_filled_and_first_empty_levels'_shifts_from_the_wurtzite_phase_eV": {"HSE06": [-0.11, -1.56]}, "lowest_sites_found": [{"what": "P", "bonded_sites": ["Al", "Al", "Al", "Al"]}, {"what": "P", "bonded_sites": ["Al", "Al", "Al", "Al"]}]}}, "r²SCAN+rVV10_structure_of_the_wurtzite_phase": {"cell_A": [[9.407, 0.0, 0.0], [0.0, 10.862, 0.0], [0.0, 0.0, 10.036]], "fractional_positions": {"Al": "0.0015 0.9998 0.0019; 0.1667 0.2487 0.0018; 0.9994 0.1667 0.2514; 0.1667 0.4135 0.2516; 0.0015 0.9999 0.5019; 0.1667 0.2487 0.5018; 0.9994 0.1667 0.7514; 0.1667 0.4135 0.7516; 0.0019 0.4995 0.0017; 0.1667 0.7499 0.0014; 0.0044 0.6623 0.2520; 0.1666 0.9165 0.2522; 0.0019 0.4995 0.5017; 0.1667 0.7499 0.5014; 0.0044 0.6623 0.7520; 0.1666 0.9165 0.7522; 0.3318 0.9998 0.0020; 0.4984 0.2534 0.0019; 0.3339 0.1667 0.2514; 0.4968 0.4225 0.2517; 0.3318 0.9998 0.5020; 0.4984 0.2534 0.5019; 0.3339 0.1667 0.7514; 0.4968 0.4225 0.7517; 0.3314 0.4995 0.0017; 0.4981 0.7472 0.0018; 0.3290 0.6623 0.2520; 0.4748 0.9025 0.2537; 0.3314 0.4995 0.5017; 0.4981 0.7472 0.5018; 0.3290 0.6623 0.7520; 0.4748 0.9025 0.7537; 0.6667 0.0004 0.9537; 0.8349 0.2534 0.0019; 0.6667 0.1952 0.2538; 0.8365 0.4225 0.2517; 0.6667 0.0004 0.4537; 0.8349 0.2534 0.5019; 0.6667 0.1952 0.7538; 0.8365 0.4225 0.7517; 0.6667 0.5010 0.0015; 0.8353 0.7471 0.0018; 0.6667 0.6669 0.2516; 0.8586 0.9025 0.2537; 0.6667 0.5010 0.5015; 0.8353 0.7471 0.5018; 0.6667 0.6669 0.7516; 0.8586 0.9025 0.7537", "N": "0.0070 0.0004 0.1910; 0.1667 0.2483 0.1922; 0.9991 0.1663 0.4423; 0.1667 0.4146 0.4420; 0.0070 0.0004 0.6909; 0.1667 0.2483 0.6922; 0.9991 0.1663 0.9423; 0.1667 0.4146 0.9420; 0.0039 0.4992 0.1916; 0.1666 0.7502 0.1923; 0.0022 0.6649 0.4418; 0.1667 0.9160 0.4417; 0.0039 0.4992 0.6916; 0.1666 0.7502 0.6923; 0.0022 0.6649 0.9418; 0.1667 0.9160 0.9417; 0.3263 0.0004 0.1910; 0.4943 0.2590 0.1913; 0.3343 0.1663 0.4423; 0.4990 0.4198 0.4419; 0.3264 0.0004 0.6910; 0.4943 0.2590 0.6913; 0.3343 0.1663 0.9423; 0.4990 0.4198 0.9419; 0.3294 0.4992 0.1916; 0.4946 0.7411 0.1913; 0.3311 0.6649 0.4418; 0.4905 0.9109 0.4390; 0.3294 0.4992 0.6916; 0.4946 0.7411 0.6913; 0.3311 0.6649 0.9418; 0.4905 0.9109 0.9390; 0.8390 0.2590 0.1913; 0.6667 0.1780 0.4391; 0.8343 0.4198 0.4419; 0.8390 0.2590 0.6913; 0.6667 0.1780 0.9391; 0.8343 0.4198 0.9419; 0.6667 0.5009 0.1923; 0.8388 0.7411 0.1912; 0.6667 0.6676 0.4422; 0.8428 0.9109 0.4390; 0.6667 0.5009 0.6923; 0.8388 0.7411 0.6912; 0.6667 0.6676 0.9422; 0.8428 0.9109 0.9390", "P": "0.6667 0.0012 0.1846; 0.6667 0.0012 0.6846"}}, "run_times": ["one phase's search with PET-MAD, and its r²SCAN+rVV10 relaxations in our DFT code, 6 runs (96 atoms): 317 to 1,882 s each on 8 vCPUs (AMD EPYC 9755, Intel Xeon, Intel Xeon 6975P-C).", "one route's r²SCAN+rVV10 relaxations and elastic bands in our DFT code, with starts and steps from PET-MAD (96 atoms): 1,059 s on 8 vCPUs (Intel Xeon Platinum 8488C).", "r²SCAN+rVV10 single points in our DFT code, with a search for lower electronic states and Bader charges (96 atoms): 335 s on 8 vCPUs (AMD EPYC 9755).", "the phases, bands and saddle relaxed again in r²SCAN, in our DFT code, with steps from PET-MAD (96 atoms): 358 s on 8 vCPUs (AMD EPYC 9755).", "r²SCAN single points in our DFT code, with a search for lower electronic states (96 atoms): 90 s on 8 vCPUs (AMD EPYC 9755).", "the phases, bands and saddle relaxed again in PBEsol, in our DFT code, with steps from PET-MAD (96 atoms): 281 s on 8 vCPUs (AMD EPYC 9755).", "PBEsol single points in our DFT code, with a search for lower electronic states (96 atoms): 61 s on 8 vCPUs (AMD EPYC 9755).", "the phases, bands and saddle relaxed again in LDA, in our DFT code, with steps from PET-MAD (96 atoms): 214 s on 8 vCPUs (AMD EPYC 9755).", "LDA single points in our DFT code, with a search for lower electronic states (96 atoms): 53 s on 8 vCPUs (AMD EPYC 9755).", "HSE06 single points in our DFT code, with a search for lower electronic states (96 atoms): 28 s on one H100."]}